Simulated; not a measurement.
{"formula": "HgCdTe2", "space_group": "Pbcn", "property": "orbital make-up of the electronic states", "method": {"name": "r²SCAN+rVV10, with Löwdin's projections of the states", "program": "our DFT code", "known_error": "In our tests on 61 crystals, our DFT code and VASP agreed within 0.05 eV on a centre and 1 point on a share nine times in ten, but another choice of orbitals often changes a share by 10 to 60% of itself, and typically moves a centre by 0.1 eV, or by 0.3 for an early metal's d and 0.7 for a metal's p."}, "notes": ["Our DFT code projects the states on free atoms' orbitals, made orthogonal by Löwdin's method, and our own script averages over energy, so counts and shares are approximate.", "A shell's centre is the mean energy of the middle 80% of its filled states, over all its element's atoms, and its marks are the means around their 10% and 90% points. Its count includes its share of the bonds, so a formally empty shell has one too.", "In our tests against measurement (in arXiv:1505.05245 and arXiv:2007.11150), r²SCAN put the d states of Zn and Cd 1.6 to 3.2 eV too high.", "Energies are from the valence-band top, and states are counted down to −17 eV. A shell may have gaps between its marks, so its centre is a mean and needn't be a level. Weight in a distant band can pull a mark far out, and the centre too.", "The shares of the highest filled and the lowest empty state are means over any states that are degenerate with them. Those within 0.3 eV can differ, since a flatter band nearby can outweigh that state.", "These states are calculated without spin–orbit coupling, which would split Hg 5d and Te 5p.", "The remaining notes are on the crystal's structure and ground state.", "Without spin–orbit coupling, a narrow gap in r²SCAN+rVV10 of a compound of Sb, Te, Hg or Tl can be too wide as well as too narrow.", "With spin–orbit coupling a gap in r²SCAN+rVV10 is usually too narrow, so it needn't be nearer the real one than the gap without."], "caution": "Some of these results are doubtful; see the notes after them.", "structure": {"cell": {"a": 6.35, "b": 12.985, "c": 6.426}, "sites": [["Hg", "4c", 0, 0.0954, 0.25], ["Cd", "4c", 0, 0.7462, 0.25], ["Te", "8d", 0.2117, 0.3828, 0.0476]], "relaxed_in": "r²SCAN+rVV10", "starting_structure": "a calculated one from the Alexandria database"}, "values": {"filled_shells": {"Hg 5d": {"electrons_per_atom": 9.9, "centre_eV": -6.74, "lower_mark_eV": -7.1, "upper_mark_eV": -6.4}, "Cd 4d": {"electrons_per_atom": 10.0, "centre_eV": -8.16, "lower_mark_eV": -8.3, "upper_mark_eV": -8.0}, "Te 5s": {"electrons_per_atom": 1.9, "centre_eV": -10.6, "lower_mark_eV": -11.3, "upper_mark_eV": -6.2}, "Te 5p": {"electrons_per_atom": 4.8, "centre_eV": -1.85, "lower_mark_eV": -4.6, "upper_mark_eV": -0.4}}, "shares_within_0.3_eV_of_the_valence_band_top_percent": {"Te 5p": 92, "Cd 4d": 2, "Hg 5d": 1, "Te 5s": 1, "the rest": 4}, "shares_within_0.3_eV_of_the_conduction_band_bottom_percent": {"Te 5p": 48, "Hg 5d": 2, "Te 5s": 1, "the rest": 48}, "shares_of_the_highest_filled_state_percent": {"Te 5p": 95, "Cd 4d": 2, "Hg 5d": 1, "Te 5s": 1, "the rest": 2}, "shares_of_the_lowest_empty_state_percent": {"Te 5p": 49, "Hg 5d": 3, "Te 5s": 1, "the rest": 48}}, "ground_state": {"method": "r²SCAN+rVV10", "program": "our DFT code", "energy_above_hull_meV_per_atom": 29, "magnetic_order": "none"}, "notes_on_the_results": {"notes": ["The rest of the states lies in shells that aren't named, such as most elements' outer s, or in no orbital, as between the atoms. At the conduction-band bottom it is so large that the named shells are a poor description. Most metals' empty p shells aren't projected on, so their neighbours' counts and shares take in part of that weight.", "The remaining notes are on the crystal's structure and ground state.", "The crystal's relaxation began in space group P2_1/c with 16 atoms in the primitive cell, and ended within 0.03 Å of the higher symmetry of space group Pbcn.", "Another structure of this formula, one from the Materials Project in space group R3m, lies 25 meV per atom below the crystal.", "The ground state's band edges weren't searched for again with spin–orbit coupling, so its gap with that may be too wide."]}, "run_times": {"this_property": ["Our DFT code, r²SCAN+rVV10 single point with density of states (16 atoms, 48 k-points, 405-point k-mesh for the density of states): 72 s on 16 vCPUs (AMD EPYC)."]}}